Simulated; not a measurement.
{"material": "Cmcm TiSi₂(001) on Fm-3m NdSe(100)", "family": "joints between two conductors", "design": {"substrate": "NdSe", "film": "TiSi2 Cmcm", "fit": 1}, "method": "One abrupt interface between two stoichiometric slabs in vacuum, at 0 K, with the film strained to the substrate. Indices are on the axes of each space group's standard setting. Each crystal was relaxed beforehand in r²SCAN+rVV10 in VASP. The learned potential PET-MAD ranked its faces and endings, and with D3 chose the arrangement, and but for magnetic metals and some other magnets set the film's thinning and inner displacements and each slab's far face, which DFT holds as they are. r²SCAN+rVV10 in our DFT code (PAW, 480 eV, dipole correction) relaxed up to 6 Å on each side of the interface, and the same atoms of each slab alone, for up to three pairs of endings. The values are those of the pair with the highest work of separation less the cost of its two cuts, which is the potential's less what the bare slabs gain in DFT.", "check_against_measurements": {"summary": "The works were compared with published values for 30 pairs. The 6 pairs of solid elements, whose values rest on estimated surface energies, were 0.27 J/m² off (root mean square), but the 24 of a metal on a carbide, nitride or boride, mostly measured as liquid drops and then raised by 28% (the median by which the solid metals' calculated surface energies exceed their liquids' measured surface tensions), were 1.3 J/m² too high on average, and their differences hardly beat predicting none (1.15 against 1.26 J/m²). The work functions of 41 faces, nearly all of elements, were 0.31 eV off, and 0.11 eV too low on average. Works between other compounds, and the distance, are unchecked. About a fifth of the library was added after this comparison: most of its magnets, ordered alloys and semimetals, every crystal of over 24 atoms, and those with Pr, Nd or a noble gas.", "properties": {"work of separation": {"bar": "missed, with an error in a change of 1.18 J/m², against a bar of 0.45 and 1.44 for predicting no change", "least_change_taken_as_resolved": "1.45 J/m²"}, "contact potential": {"bar": "missed, with an error in a change of 0.41 eV, against a bar of 0.30 and 0.82 for predicting no change", "least_change_taken_as_resolved": "0.45 eV"}}}, "warnings": ["The 4f electrons of Nd are held in the core, as for a trivalent atom, by pslibrary's PAW files with an added f projector that was set by agreement with VASP.", "Nothing tests how far the two crystals would react in time, or whether this interface could be grown. Other faces, endings or oxygen contents can give very different values."], "substrate": {"formula": "NdSe", "space_group": "Fm-3m", "lattice_lengths_A": [5.956, 5.956, 5.956], "face": "(100)", "cells_in_the_ending": 1, "outer_planes_before_relaxing": "NdSe, NdSe at 3.0 Å", "on_the_relaxed_bare_face": "each element's outermost atom lies at a depth of 0.0 Å for Se and 0.4 Å for Nd", "bare_work_function_eV": 2.54}, "film": {"formula": "TiSi2", "space_group": "Cmcm", "lattice_lengths_A": [3.522, 13.501, 3.563], "face": "(001)", "cells_in_the_ending": 1, "outer_planes_before_relaxing": "TiSi₂, TiSi₂ at 1.8 Å", "on_the_relaxed_bare_face": "each element's outermost atom lies at a depth of 0.0 Å for Si and 0.2 Å for Ti", "note": "The lattice lengths are the unstrained crystal's, and the bare levels the strained film's.", "bare_work_function_eV": 4.56}, "fit": "6 cells of TiSi₂(001) on 8 of NdSe(100), with [3-10] along [011], in 141.9 Å² and 190 atoms; the film is strained by +1.3% and −1.8% in the plane and +0.3% along its normal", "values": {"work_of_separation_J_per_m2": 1.4, "shortest_distance_across_A": 2.83, "contact_potential_eV": 2.02}, "standard_errors": {}, "definitions": {"work_of_separation_J_per_m2": "The energy to part the interface into two relaxed slabs, with the film still strained.", "shortest_distance_across_A": "The shortest distance between an atom of the substrate and one of the film.", "contact_potential_eV": "The film's work function less the substrate's, on the bare faces that join."}, "search": ["the learned potential PET-MAD, with D3's dispersion, relaxed 32 placings, and has a work of separation of 1.61 J/m² for this one", "NdSe ends, before relaxing and in one cell of its face, in NdSe, NdSe at 3.0 Å", "TiSi₂ ends, before relaxing and in one cell of its face, in TiSi₂, TiSi₂ at 1.8 Å", "the potential has no spin, and was given La in place of Nd"], "other_endings": [], "bonding": "shortest distance across 2.83 Å (Si–Nd, the film's atom first); contacts within 1.17 times their covalent radii and 0.7 Å of both atoms' shortest: Si–Nd 12.0 per nm² at 2.83–3.59 Å, Ti–Se 0.7 per nm² at 3.02 Å, Ti–Nd 4.2 per nm² at 3.03–3.56 Å", "structure": {"cell_A": [[-8.423, 0.0, 0.0], [-4.212, -16.847, 0.0], [0.0, 0.0, 38.4]], "symbols": "Nd Se Nd Se Nd Se Nd Se Nd Se Nd Se Nd Se Nd Se Nd Se Nd Se Nd Se Nd Se Nd Se Nd Se Nd Se Nd Se Nd Se Nd Se Nd Se Nd Se Nd Se Nd Se Nd Se Nd Se Nd Se Nd Se Nd Se Nd Se Nd Se Nd Se Nd Se Nd Se Ti Si Si Ti Si Si Ti Si Si Ti Si Si Ti Si Si Ti Si Si Ti Si Si Ti Si Si Ti Si Si Ti Si Si Ti Si Si Ti Si Si Ti Si Si Ti Si Si Ti Si Si Ti Si Si Ti Si Si Ti Si Si Ti Si Si Ti Si Si Ti Si Si Ti Si Si Ti Si Si Ti Si Si Ti Si Si Ti Si Si Ti Si Si Ti Si Si Ti Si Si Ti Si Si Ti Si Si Ti Si Si Ti Si Si Ti Si Si Ti Si Si Ti Si Si Ti Si Si Ti Si Si Ti Si Si Ti Si Si Ti Si Si Ti Si Si", "substrate_atoms": 64, "positions_from_the_learned_potential_A": [[-6.32, -10.52, 7.93], [-8.42, -12.63, 7.61], [-8.42, -12.63, 10.8], [-6.32, -10.53, 10.84], [-6.32, -10.54, 13.83], [-8.42, -12.65, 13.97], [-8.48, -12.66, 17.23], [-6.32, -10.55, 16.8], [-6.32, -6.31, 7.93], [-8.42, -8.42, 7.61], [-8.42, -8.42, 10.8], [-6.32, -6.31, 10.84], [-6.33, -6.31, 13.77], [-8.43, -8.42, 13.94], [-8.42, -8.4, 17.28], [-6.38, -6.35, 16.69], [-6.32, -2.1, 7.93], [-8.42, -4.2, 7.61], [-8.42, -4.21, 10.8], [-6.32, -2.1, 10.84], [-6.31, -2.1, 13.92], [-8.42, -4.2, 13.95], [-8.46, -4.39, 17.64], [-6.3, -2.18, 17.01], [-10.53, -10.52, 7.93], [-4.21, -12.63, 7.61], [-4.21, -12.63, 10.8], [-10.53, -10.53, 10.84], [-10.53, -10.53, 13.79], [-4.21, -12.64, 13.97], [-4.09, -12.55, 17.54], [-10.53, -10.43, 16.73], [-2.11, -6.31, 7.93], [-4.21, -8.42, 7.61], [-4.21, -8.42, 10.8], [-2.11, -6.31, 10.84], [-2.11, -6.31, 13.8], [-4.22, -8.42, 13.88], [-4.26, -8.4, 17.02], [-2.18, -6.33, 16.76], [-2.11, -2.1, 7.93], [-4.21, -4.2, 7.61], [-4.21, -4.21, 10.8], [-2.11, -2.1, 10.84], [-2.1, -2.1, 13.87], [-4.22, -4.2, 13.95], [-4.26, -4.24, 17.25], [-2.08, -2.14, 16.83], [-6.32, -14.73, 7.93], [-8.42, -16.84, 7.61], [-8.42, -16.84, 10.8], [-6.32, -14.74, 10.84], [-6.3, -14.74, 13.91], [-8.41, -16.84, 13.98], [-8.33, -16.79, 17.74], [-6.21, -14.65, 17.06], [-10.53, -14.73, 7.93], [-4.21, -16.84, 7.61], [-4.21, -16.84, 10.8], [-10.53, -14.74, 10.84], [-10.52, -14.75, 13.84], [-8.42, -0.01, 14.03], [-0.01, -0.01, 17.38], [-10.51, -14.78, 16.79], [-7.95, -0.38, 30.59], [-8.46, -14.22, 30.79], [-5.31, -0.55, 30.64], [-7.98, -16.14, 28.89], [-7.36, -2.15, 28.87], [-10.6, -15.99, 28.92], [-7.93, -0.36, 27.09], [-8.59, -14.39, 27.11], [-5.32, -0.54, 27.11], [-7.99, -16.16, 25.35], [-7.35, -2.14, 25.35], [-10.61, -15.99, 25.35], [-7.94, -0.36, 23.6], [-8.56, -14.39, 23.59], [-5.32, -0.54, 23.59], [-7.98, -16.13, 21.78], [-7.33, -2.16, 21.88], [-10.6, -15.92, 21.87], [-7.93, -0.34, 20.34], [-8.56, -14.2, 19.93], [-5.42, -0.51, 20.24], [-5.84, -14.42, 30.59], [-10.56, -11.41, 30.79], [-11.62, -14.59, 30.64], [-10.09, -13.33, 28.89], [-5.25, -16.18, 28.87], [-4.28, -13.18, 28.92], [-5.82, -14.4, 27.09], [-10.7, -11.58, 27.11], [-11.64, -14.58, 27.11], [-10.1, -13.35, 25.35], [-5.25, -16.18, 25.35], [-4.29, -13.18, 25.35], [-5.84, -14.4, 23.63], [-10.72, -11.6, 23.6], [-11.66, -14.57, 23.63], [-10.1, -13.38, 21.88], [-5.3, -16.13, 21.85], [-4.31, -13.24, 21.79], [-5.88, -14.44, 19.98], [-10.48, -11.74, 19.85], [-11.68, -14.59, 20.04], [-5.84, -3.18, 30.59], [-2.14, -0.18, 30.79], [-3.2, -3.36, 30.64], [-1.66, -2.1, 28.89], [-5.25, -4.95, 28.87], [-4.28, -1.95, 28.92], [-5.82, -3.17, 27.09], [-2.27, -0.35, 27.11], [-3.21, -3.35, 27.11], [-1.67, -2.12, 25.35], [-5.25, -4.94, 25.35], [-4.29, -1.95, 25.35], [-5.82, -3.18, 23.61], [-2.29, -0.33, 23.6], [-3.21, -3.36, 23.58], [-1.7, -2.09, 21.89], [-5.21, -4.89, 21.76], [-4.29, -1.97, 21.79], [-5.89, -3.02, 20.02], [-2.03, -0.32, 19.92], [-3.15, -3.3, 20.01], [-10.05, -8.8, 30.59], [-6.35, -5.8, 30.79], [-7.41, -8.98, 30.64], [-5.87, -7.71, 28.89], [-9.46, -10.57, 28.87], [-8.49, -7.57, 28.92], [-10.04, -8.79, 27.09], [-6.48, -5.97, 27.11], [-7.42, -8.96, 27.11], [-5.88, -7.73, 25.35], [-9.46, -10.56, 25.35], [-8.5, -7.57, 25.35], [-10.03, -8.79, 23.6], [-6.45, -5.93, 23.54], [-7.41, -8.95, 23.59], [-5.85, -7.69, 21.78], [-9.53, -10.65, 21.82], [-8.47, -7.56, 21.79], [-10.05, -8.86, 20.19], [-6.18, -5.64, 19.74], [-7.43, -8.96, 20.11], [-3.74, -5.99, 30.59], [-8.46, -2.99, 30.79], [-9.52, -6.17, 30.64], [-7.98, -4.91, 28.89], [-3.15, -7.76, 28.87], [-2.18, -4.76, 28.92], [-3.72, -5.98, 27.09], [-8.59, -3.16, 27.11], [-9.53, -6.15, 27.11], [-7.99, -4.92, 25.35], [-3.14, -7.75, 25.35], [-2.19, -4.76, 25.35], [-3.72, -5.97, 23.58], [-8.59, -3.18, 23.59], [-9.51, -6.13, 23.57], [-7.96, -4.89, 21.74], [-3.09, -7.73, 21.83], [-2.15, -4.76, 21.76], [-3.61, -6.03, 20.1], [-8.61, -2.8, 20.01], [-9.41, -6.29, 19.99], [-7.95, -11.61, 30.59], [-4.24, -8.61, 30.79], [-5.31, -11.78, 30.64], [-3.77, -10.52, 28.89], [-7.36, -13.38, 28.87], [-6.39, -10.38, 28.92], [-7.93, -11.59, 27.09], [-4.38, -8.77, 27.11], [-5.32, -11.77, 27.11], [-3.78, -10.54, 25.35], [-7.35, -13.37, 25.35], [-6.4, -10.38, 25.35], [-7.93, -11.6, 23.58], [-4.36, -8.76, 23.56], [-5.32, -11.77, 23.58], [-3.77, -10.58, 21.78], [-7.34, -13.4, 21.8], [-6.36, -10.34, 21.79], [-7.93, -11.58, 20.22], [-4.22, -8.65, 19.97], [-5.38, -11.86, 20.15]], "relaxed_positions_A": [[-6.32, -10.52, 7.93], [-8.42, -12.63, 7.61], [-8.42, -12.63, 10.8], [-6.32, -10.53, 10.84], [-6.34, -10.54, 13.75], [-8.44, -12.64, 13.92], [-8.58, -12.65, 17.17], [-6.37, -10.58, 16.7], [-6.32, -6.31, 7.93], [-8.42, -8.42, 7.61], [-8.42, -8.42, 10.8], [-6.32, -6.31, 10.84], [-6.36, -6.3, 13.7], [-8.45, -8.42, 13.9], [-8.41, -8.4, 17.13], [-6.38, -6.34, 16.6], [-6.32, -2.1, 7.93], [-8.42, -4.2, 7.61], [-8.42, -4.21, 10.8], [-6.32, -2.1, 10.84], [-6.32, -2.11, 13.8], [-8.44, -4.21, 13.92], [-8.47, -4.38, 17.51], [-6.31, -2.16, 16.82], [-10.53, -10.52, 7.93], [-4.21, -12.63, 7.61], [-4.21, -12.63, 10.8], [-10.53, -10.53, 10.84], [-10.55, -10.53, 13.73], [-4.22, -12.63, 13.94], [-4.11, -12.57, 17.39], [-10.57, -10.41, 16.66], [-2.11, -6.31, 7.93], [-4.21, -8.42, 7.61], [-4.21, -8.42, 10.8], [-2.11, -6.31, 10.84], [-2.13, -6.3, 13.74], [-4.24, -8.42, 13.85], [-4.3, -8.41, 16.95], [-2.21, -6.33, 16.69], [-2.11, -2.1, 7.93], [-4.21, -4.2, 7.61], [-4.21, -4.21, 10.8], [-2.11, -2.1, 10.84], [-2.12, -2.1, 13.77], [-4.23, -4.21, 13.9], [-4.26, -4.24, 17.19], [-2.11, -2.13, 16.71], [-6.32, -14.73, 7.93], [-8.42, -16.84, 7.61], [-8.42, -16.84, 10.8], [-6.32, -14.74, 10.84], [-6.31, -14.74, 13.79], [-8.42, -16.84, 13.94], [-8.34, -16.76, 17.63], [-6.24, -14.67, 16.91], [-10.53, -14.73, 7.93], [-4.21, -16.84, 7.61], [-4.21, -16.84, 10.8], [-10.53, -14.74, 10.84], [-10.54, -14.75, 13.74], [-8.43, -0.01, 13.96], [-0.01, -0.05, 17.25], [-10.55, -14.8, 16.64], [-7.92, -0.37, 30.53], [-8.43, -14.21, 30.73], [-5.28, -0.54, 30.58], [-7.95, -16.13, 28.83], [-7.33, -2.14, 28.81], [-10.57, -15.98, 28.86], [-7.9, -0.36, 27.02], [-8.56, -14.38, 27.05], [-5.29, -0.53, 27.04], [-7.96, -16.15, 25.29], [-7.33, -2.13, 25.29], [-10.58, -15.98, 25.29], [-7.92, -0.36, 23.5], [-8.54, -14.38, 23.52], [-5.3, -0.53, 23.5], [-7.95, -16.12, 21.69], [-7.36, -2.18, 21.76], [-10.57, -15.92, 21.75], [-7.92, -0.33, 20.22], [-8.53, -14.23, 19.81], [-5.41, -0.52, 20.1], [-5.81, -14.41, 30.53], [-10.53, -11.4, 30.73], [-11.6, -14.58, 30.58], [-10.06, -13.32, 28.83], [-5.22, -16.18, 28.81], [-4.25, -13.17, 28.86], [-5.8, -14.39, 27.02], [-10.67, -11.57, 27.05], [-11.61, -14.57, 27.04], [-10.07, -13.34, 25.29], [-5.22, -16.17, 25.29], [-4.26, -13.17, 25.29], [-5.81, -14.4, 23.54], [-10.67, -11.57, 23.51], [-11.63, -14.56, 23.53], [-10.06, -13.36, 21.8], [-5.29, -16.14, 21.75], [-4.27, -13.22, 21.7], [-5.82, -14.42, 19.89], [-10.49, -11.82, 19.71], [-11.64, -14.54, 19.93], [-5.81, -3.18, 30.53], [-2.11, -0.17, 30.73], [-3.17, -3.35, 30.58], [-1.64, -2.09, 28.83], [-5.22, -4.95, 28.81], [-4.25, -1.94, 28.86], [-5.8, -3.16, 27.02], [-2.24, -0.34, 27.05], [-3.18, -3.34, 27.04], [-1.64, -2.11, 25.29], [-5.22, -4.94, 25.29], [-4.26, -1.94, 25.29], [-5.8, -3.17, 23.52], [-2.26, -0.32, 23.52], [-3.19, -3.35, 23.49], [-1.68, -2.08, 21.78], [-5.18, -4.89, 21.67], [-4.26, -1.96, 21.69], [-5.86, -3.05, 19.94], [-2.05, -0.32, 19.83], [-3.16, -3.32, 19.91], [-10.03, -8.79, 30.53], [-6.32, -5.79, 30.73], [-7.38, -8.97, 30.58], [-5.85, -7.7, 28.83], [-9.44, -10.56, 28.81], [-8.47, -7.56, 28.86], [-10.01, -8.78, 27.02], [-6.46, -5.96, 27.05], [-7.4, -8.95, 27.04], [-5.86, -7.72, 25.29], [-9.43, -10.55, 25.29], [-8.48, -7.56, 25.29], [-10.0, -8.79, 23.49], [-6.42, -5.91, 23.46], [-7.38, -8.94, 23.48], [-5.82, -7.64, 21.65], [-9.52, -10.67, 21.67], [-8.44, -7.55, 21.66], [-10.0, -8.87, 20.04], [-6.19, -5.68, 19.7], [-7.4, -8.97, 19.96], [-3.71, -5.98, 30.53], [-8.43, -2.98, 30.73], [-9.49, -6.16, 30.58], [-7.95, -4.9, 28.83], [-3.12, -7.75, 28.81], [-2.15, -4.75, 28.86], [-3.69, -5.97, 27.02], [-8.56, -3.15, 27.05], [-9.5, -6.15, 27.04], [-7.96, -4.92, 25.29], [-3.12, -7.74, 25.29], [-2.16, -4.75, 25.29], [-3.68, -5.98, 23.49], [-8.57, -3.16, 23.51], [-9.49, -6.13, 23.47], [-7.92, -4.87, 21.65], [-3.09, -7.76, 21.71], [-2.12, -4.75, 21.64], [-3.58, -6.02, 19.96], [-8.59, -2.8, 19.86], [-9.4, -6.27, 19.85], [-7.92, -11.6, 30.53], [-4.22, -8.6, 30.73], [-5.28, -11.78, 30.58], [-3.74, -10.51, 28.83], [-7.33, -13.37, 28.81], [-6.36, -10.37, 28.86], [-7.9, -11.59, 27.02], [-4.35, -8.77, 27.05], [-5.29, -11.76, 27.04], [-3.75, -10.53, 25.29], [-7.33, -13.36, 25.29], [-6.37, -10.37, 25.29], [-7.9, -11.59, 23.48], [-4.33, -8.75, 23.47], [-5.29, -11.76, 23.49], [-3.72, -10.57, 21.66], [-7.34, -13.43, 21.7], [-6.33, -10.33, 21.66], [-7.88, -11.6, 20.1], [-4.19, -8.68, 19.87], [-5.33, -11.84, 20.02]], "largest_force_eV_per_A": 0.062}, "run_times": ["structure search with the learned potential PET-MAD and D3 (190 atoms): 372 s on 16 vCPUs (AMD EPYC).", "r²SCAN+rVV10 relaxation of a slab in our DFT code, 3 runs (64 to 190 atoms): 66 to 535 s each on 16 vCPUs (AMD EPYC).", "r²SCAN+rVV10 single point of a slab in our DFT code, 3 runs (64 to 190 atoms): 24 to 354 s each on 16 vCPUs (AMD EPYC, Intel Xeon)."]}